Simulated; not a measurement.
{"formula": "Sc4Pd3Au", "space_group": "R-3m", "property": "orbital make-up of the electronic states", "method": {"name": "r²SCAN, with Löwdin's projections of the states", "program": "our DFT code", "known_error": "In our tests on 61 crystals, our DFT code and VASP agreed within 0.05 eV on a centre and 1 point on a share nine times in ten, but another choice of orbitals often changes a share by 10 to 60% of itself, and typically moves a centre by 0.1 eV, or by 0.3 for an early metal's d and 0.7 for a metal's p."}, "notes": ["Our DFT code projects the states on free atoms' orbitals, made orthogonal by Löwdin's method, and our own script averages over energy, so counts and shares are approximate.", "A shell's centre is the mean energy of the middle 80% of its filled states, over all its element's atoms, and its marks are the means around their 10% and 90% points. Its count includes its share of the bonds, so a formally empty shell has one too.", "Energies are from the Fermi level, and states are counted down to −12 eV, or −17 for Sc 3d. A shell may have gaps between its marks, so its centre is a mean and needn't be a level. Weight in a distant band can pull a mark far out, and the centre too.", "Densities of states are of both spins, and are converged to about 5%, except beside narrow peaks and in dips. Those at the Fermi level are averaged over about 0.1 eV, so beside a steep edge they take in its tail.", "The rest of the states lies in shells that aren't named, such as most elements' outer s, or in no orbital, as between the atoms. Most metals' empty p shells aren't projected on, so their neighbours' counts and shares take in part of that weight.", "The d shell of Sc is wide enough to take in part of the neighbours' states, so its weight in the filled states and at the Fermi level can be too high.", "These states are calculated without spin–orbit coupling, which would split Au 5d."], "structure": {"cell": {"a": 4.691, "c": 23.013}, "sites": [["Sc", "6c", 0, 0, 0.1233], ["Sc", "6c", 0, 0, 0.3737], ["Pd", "3a", 0, 0, 0], ["Pd", "6c", 0, 0, 0.252], ["Au", "3b", 0, 0, 0.5]], "relaxed_in": "r²SCAN", "starting_structure": "a calculated one from the Alexandria database"}, "values": {"filled_shells": {"Sc 3d": {"electrons_per_atom": 1.8, "centre_eV": -2.4, "lower_mark_eV": -5.1, "upper_mark_eV": -0.3}, "Pd 4d": {"electrons_per_atom": 9.3, "centre_eV": -3.63, "lower_mark_eV": -4.5, "upper_mark_eV": -2.6}, "Au 5d": {"electrons_per_atom": 9.6, "centre_eV": -5.49, "lower_mark_eV": -5.8, "upper_mark_eV": -4.3}}, "states_at_the_fermi_level_per_eV_per_atom": 0.62, "mean_states_per_eV_per_atom_in_ranges_from_the_fermi_level": {"−1.5 to 0 eV": 0.49, "−0.3 to 0 eV": 0.58, "0 to 0.3 eV": 0.75, "0 to 1.5 eV": 1.16}, "shares_at_the_fermi_level_percent": {"Sc 3d": 55, "Pd 4d": 11, "Au 5d": 2, "the rest": 32}, "states_at_the_fermi_level_per_eV_per_atom_of_its_element": {"Sc 3d": 0.68, "Pd 4d": 0.19, "Au 5d": 0.089}}, "ground_state": {"method": "r²SCAN", "program": "our DFT code", "energy_above_hull_meV_per_atom": 5, "magnetic_order": "none"}, "notes_on_the_results": {"notes": ["Within 1.5 eV of the Fermi level the density of states, per eV and atom and averaged over about 0.1 eV, is highest (1.95) at +1.00 eV. It stays above half of that from +0.58 to +1.18 eV. Within 1.5 eV of the Fermi level it is lowest (0.39) at −1.35 eV."]}, "run_times": {"this_property": ["Our DFT code, r²SCAN single point with density of states (8 atoms, 9×9×9 k-mesh, 16×16×16 k-mesh for the density of states): 25 s on 16 vCPUs (AMD EPYC)."]}}